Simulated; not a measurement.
{"formula": "V2RuB2", "space_group": "P4/mbm", "property": "magnetocrystalline anisotropy and orbital moments", "method": {"name": "r²SCAN with spin–orbit coupling, in the projected form, by second variation, summed by tetrahedra, without the spins' canting", "program": "dft", "known_error": "On 20 ferromagnetic metals in our tests, given their measured structures and orders, it had the measured easy direction for 16 and the anisotropy constant within a factor of two for 10, but another order can reverse its sign. r²SCAN has no unique form for spins that can tilt. On 60 random magnets with small cells, in the DFT code but with smearing, older PAW data and coarser k-meshes, the spin–orbit part in its multicollinear form, which we trust less, differed from the projected form's by a median of 21%, and had the other sign for 6."}, "notes": ["The anisotropy is for 0 K, and includes the dipolar energy. We haven't tested the orbital moments against measurements."], "caution": "The crystal's structure or ground state is in some doubt; see the notes after the results.", "values": {"anisotropy_constant_MJ_per_m3": 0.097, "anisotropy_energy_meV_per_magnetic_atom": 0.01, "easy_axis": "c", "direction_is_clear_of_the_k_point_error": true, "spin_magnetisation_T": 0.14, "orbital_moments_μB": {"spins along c": {"V": 0.004}, "spins along a": {"V": 0.001}}}, "structure": {"cell": {"a": 5.736, "c": 3.02}, "sites": [["V", "4g", 0.1722, 0.6722, 0], ["Ru", "2b", 0, 0, 0.5], ["B", "4h", 0.3882, 0.8882, 0.5]], "relaxed_in": "r²SCAN", "starting_structure": "a calculated one from the Alexandria database"}, "ground_state": {"method": "r²SCAN", "program": "dft", "energy_above_hull_meV_per_atom": 61, "magnetic_order": "ferromagnetic", "kind_of_order_is_decided_in_this_method": false}, "notes_on_the_results": {"notes": ["Spin–orbit coupling is added to the collinear state by second variation. In r²SCAN the spin moments within atomic spheres are V 0.21, Ru 0.12 μB. The magnetic atoms are taken to be those of V and Ru.", "The easy axis is c. Spins at right angles to it, along a, cost 0.0100 meV per magnetic atom more, so K = 0.097 MJ/m³, to within about 0.037 from the k-points and how they are summed.", "In meV per magnetic atom, the energy along a less that along c is made of +0.0134 from spin–orbit coupling in second variation with smearing, −0.0035 from removing the smearing and +0.0001 from the dipolar fields between the atoms (without a sample's shape). Half the change in each element's spin–orbit energy is V +0.0030, Ru +0.0097, B +0.0000. That splits what two elements cause together equally between them, and would add up to the first part if second order were exact.", "Orbital moments are means over a site's atoms, projected on orthogonalised (Löwdin) atomic orbitals, in second variation, and positive where parallel to the atom's spin.", "The anisotropy field 2|K|/M would be 1.79 T and the hardness 2.56, but no field, magnetic hardness or energy product is given as a value where μ₀M is under 0.2 T.", "The dipolar part is summed over the spin density of the run without spin–orbit coupling. It leaves out each atom's field on itself, taking an atom to be all the points that lie nearest to it.", "In its projected form, r²SCAN sees the spin density only along the direction that is being tested, so a tilt of the spins away from that direction has no exchange field. Symmetry lets the spins cant when they lie along some of these directions. The projected form leaves out the energy of that canting, which can exceed the whole anisotropy, and reverse its sign.", "The finest k-mesh has 3,456 points. The directions' energies are summed on it by tetrahedra, which have no smearing but converge more slowly with the k-mesh. The density, the spin and orbital moments and the elements' shares have a Gaussian smearing of 0.1 eV. The PAW data and the cutoff, of 495 eV, are the defaults of the DFT code.", "The remaining notes are on the crystal's structure and ground state.", "The magnetic order is undecided, since the lowest states are too close to rank with confidence. DFT often gives a metal weak moments that the real one lacks, so this one's may not be real."]}, "run_times": {"this_property": ["r²SCAN single point (10 atoms, 432 k-points, spin-polarised): 13 s on 4 vCPUs (Intel Xeon).", "NumPy and SciPy, dipolar sum over the spin density: 4 s on 4 vCPUs (Intel Xeon).", "r²SCAN single point with force-theorem magnetic anisotropy, continued from the converged state (10 atoms, 432 k-points, 3,456-point k-mesh for the non-self-consistent bands, spin-polarised): 1.8 min on 4 vCPUs (Intel Xeon).", "Together these used 8.3 vCPU-minutes."]}}